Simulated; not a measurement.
{"material": "amorphous Al₉₂Hf₈ oxynitride with 17% N", "family": "amorphous high-κ oxides", "design": {"base": "Al", "second": "Hf", "second_percent": 8, "third": null, "third_percent": 0, "fourth": null, "fourth_percent": 0, "nitrogen": 17}, "nominal_atomic_percent": {"Al": 38.03, "Hf": 3.31, "N": 9.97, "O": 48.69}, "method": "One cell of this glass, which learned potentials quenched from the melt and DFT then relaxed. One cell's values scatter about the glass's. Springs kept the hot anions from pairing. So fast a quench leaves more disorder than a real glass has, and the composition may really crystallise or unmix. VASP then calculated the cells in r²SCAN+rVV10 at one k-point, without spin. A cell counts as relaxed if no force is over 0.15 eV/Å. A learned potential proposes how the ions follow a strain or a field, and directions in which it slides are pinned. That can leave one cell's modulus a fifth too high. The moduli are Voigt's averages, an upper bound. Neighbours are counted within 1.32 times the cation's usual distance to its three nearest anions, and their means are over the cations. The mean bond length averages each kind of bond's median. The formation energy is from the elements' crystals and molecules, whose runs had their own cutoff and k-meshes, with no correction. The electrons' responses are plain r²SCAN's. The spectrum is of independent electrons on a finer mesh, with the empty bands raised by HSE06's shift. Tauc's line is fitted where α is 30,000 to 200,000 per cm, and no gap is given where it ends well below the cells' lowest transitions. The index is at 633 nm, from ε∞ in a finite field, with that spectrum's dispersion.", "check_against_measurements": {"summary": "Against measurements on dense films and bulk glasses of oxides and oxynitrides, this method's mean error, and its root-mean-square error in a change, were: density 1% low and 5% (45 cases); Young's modulus 18% low and 21% (29 cases); index 1% high and 3% (34 cases); dielectric constant κ 3% low and 37% (76 cases); Tauc gap 13% low and 23% (31 cases, and 1 with no value). Over amorphous materials of all sorts, they were 1% high and 2% for 50 bond lengths, and 1% high and 13% for 53 coordination numbers. No formation energy or thermal conductivity was compared.", "properties": {"density": {"bar": "met", "least_change_taken_as_resolved": "12%"}, "Young's modulus": {"bar": "missed, with an error in a change of 21% (23% among films), against a bar of 11% and 64% for predicting no change", "least_change_taken_as_resolved": "26%"}, "refractive index": {"bar": "missed, with an error in a change of 4.1% among films, against a bar of 3.5% and 19% for predicting no change", "least_change_taken_as_resolved": "7%"}, "dielectric constant κ": {"bar": "missed, with an error in a change of 37% (45% among films), against a bar of 15% and 90% for predicting no change", "least_change_taken_as_resolved": "57%"}, "Tauc gap": {"bar": "missed, with an error in a change of 23%, against a bar of 9% and 39% for predicting no change", "least_change_taken_as_resolved": "26%"}, "mean bond length": {"bar": "missed, with an error in a change of 2.7% among films, against a bar of 2% and 22% for predicting no change", "least_change_taken_as_resolved": "4%"}, "mean coordination number": {"bar": "missed, with an error in a change of 13% (15% among films), against a bar of 10% and 69% for predicting no change", "least_change_taken_as_resolved": "17%"}}}, "atoms_in_the_cell": {"Al": 38, "Hf": 4, "N": 10, "O": 50}, "density_g_per_cm3": 4.085, "youngs_modulus_gpa": 167.831, "mean_coordination": 4.738, "mean_bond_length_angstrom": 1.86, "formation_energy_ev_per_atom": -2.914, "static_dielectric_constant": 12.707, "refractive_index": 1.826, "tauc_gap_ev": 4.858, "bulk_modulus_gpa": 129.813, "shear_modulus_gpa": 65.328, "electronic_dielectric_constant": 3.261, "hse06_gap_between_levels_at_gamma_ev": 4.286, "failures": [], "structure_from_the_learned_potential": {"cubic_cell_side_angstrom": 10.309, "positions_angstrom": {"Al": [[6.5, 7.588, 0.649], [9.289, 0.021, 4.423], [9.527, 4.425, 5.232], [0.67, 3.31, 7.933], [0.245, 6.288, 7.404], [1.195, 7.986, 5.347], [1.249, 2.34, 3.883], [4.472, 5.654, 2.437], [9.93, 9.147, 7.432], [2.109, 4.954, 4.667], [2.333, 0.854, 1.567], [5.074, 3.668, 5.444], [10.012, 7.996, 2.776], [0.95, 8.533, 10.218], [7.267, 4.953, 0.757], [5.378, 5.612, 8.512], [3.765, 7.763, 0.222], [7.477, 5.581, 6.502], [3.631, 2.701, 7.79], [7.359, 0.25, 9.183], [8.687, 0.637, 1.612], [8.375, 7.606, 8.969], [0.096, 0.766, 9.344], [3.097, 0.218, 9.362], [2.979, 5.432, 7.188], [6.548, 8.01, 7.065], [7.157, 5.992, 3.709], [10.283, 3.218, 0.994], [4.113, 1.159, 3.607], [2.316, 4.17, 1.756], [3.001, 8.316, 3.265], [8.982, 1.662, 6.723], [1.652, 0.769, 6.264], [5.441, 0.085, 1.043], [6.529, 9.557, 3.363], [9.939, 5.91, 0.373], [4.95, 6.473, 5.374], [8.476, 7.758, 5.363]], "Hf": [[3.647, 8.676, 6.702], [5.138, 2.977, 0.223], [6.162, 0.756, 6.027], [7.434, 2.747, 3.315]], "N": [[4.333, 6.731, 7.18], [7.91, 4.395, 4.285], [0.693, 3.953, 4.398], [1.577, 2.464, 2.002], [1.536, 0.067, 0.08], [0.034, 0.62, 7.431], [5.463, 9.465, 6.989], [6.727, 6.965, 5.393], [8.296, 8.46, 7.224], [9.253, 6.015, 6.136]], "O": [[0.124, 7.497, 1.137], [8.146, 1.459, 5.098], [6.101, 4.517, 6.623], [9.943, 8.821, 5.162], [8.951, 4.465, 0.815], [0.907, 7.947, 7.18], [4.003, 4.363, 1.164], [9.522, 9.772, 2.654], [1.356, 4.946, 7.817], [2.316, 7.657, 9.653], [6.317, 6.087, 1.998], [6.254, 4.427, 9.662], [1.308, 7.792, 3.542], [8.611, 7.143, 3.469], [3.725, 7.301, 1.951], [7.108, 8.861, 9.707], [9.76, 6.361, 8.974], [5.154, 6.858, 9.977], [6.152, 1.142, 10.123], [6.572, 3.453, 1.647], [8.794, 0.714, 10.187], [1.006, 4.8, 0.805], [6.952, 6.488, 8.058], [9.531, 3.324, 6.841], [0.385, 1.071, 4.804], [7.958, 6.668, 0.271], [0.255, 2.601, 9.543], [3.467, 4.407, 5.756], [4.337, 1.407, 1.749], [7.515, 1.123, 7.623], [5.251, 5.267, 4.071], [1.891, 6.343, 5.741], [9.17, 2.22, 2.173], [2.822, 1.808, 4.575], [7.044, 0.648, 2.333], [4.871, 2.169, 6.65], [2.937, 10.018, 2.776], [4.212, 9.524, 0.033], [3.711, 1.908, 9.389], [9.872, 8.954, 9.243], [3.981, 7.793, 4.676], [2.006, 2.399, 7.181], [5.215, 10.26, 4.274], [5.554, 2.433, 4.215], [5.98, 8.814, 1.864], [2.21, 9.468, 5.471], [2.841, 5.161, 3.113], [2.818, 10.256, 7.689], [3.95, 4.368, 8.383], [7.672, 9.402, 4.63]]}}, "structure_relaxed_by_dft": {"cubic_cell_side_angstrom": 10.288, "positions_angstrom": {"Al": [[6.507, 7.563, 0.657], [9.27, 0.021, 4.407], [9.51, 4.427, 5.222], [0.662, 3.294, 7.917], [0.283, 6.284, 7.371], [1.181, 7.975, 5.334], [1.242, 2.341, 3.854], [4.466, 5.648, 2.437], [9.901, 9.15, 7.373], [2.104, 4.956, 4.668], [2.338, 0.862, 1.556], [5.072, 3.646, 5.44], [9.986, 7.968, 2.742], [0.958, 8.514, 10.163], [7.259, 4.926, 0.765], [5.394, 5.59, 8.498], [3.775, 7.751, 0.223], [7.471, 5.56, 6.492], [3.619, 2.658, 7.787], [7.341, 0.251, 9.161], [8.669, 0.639, 1.603], [8.361, 7.603, 8.941], [0.088, 0.74, 9.314], [3.091, 0.201, 9.344], [2.987, 5.394, 7.214], [6.515, 7.98, 7.051], [7.129, 5.977, 3.718], [10.275, 3.207, 0.987], [4.097, 1.151, 3.607], [2.308, 4.186, 1.752], [2.99, 8.305, 3.279], [8.942, 1.676, 6.707], [1.669, 0.803, 6.194], [5.442, 0.094, 1.042], [6.514, 9.53, 3.359], [9.906, 5.897, 0.352], [4.921, 6.423, 5.388], [8.445, 7.754, 5.356]], "Hf": [[3.582, 8.621, 6.735], [5.119, 2.987, 0.201], [6.141, 0.722, 6.013], [7.421, 2.737, 3.311]], "N": [[4.339, 6.689, 7.201], [7.888, 4.383, 4.3], [0.692, 3.953, 4.38], [1.582, 2.473, 1.984], [1.532, 0.058, 0.084], [0.033, 0.647, 7.389], [5.414, 9.423, 6.975], [6.704, 6.945, 5.387], [8.256, 8.468, 7.213], [9.243, 6.024, 6.12]], "O": [[0.137, 7.484, 1.108], [8.124, 1.461, 5.073], [6.079, 4.513, 6.627], [9.916, 8.828, 5.202], [8.937, 4.436, 0.799], [0.925, 7.963, 7.172], [3.998, 4.369, 1.164], [9.492, 9.737, 2.64], [1.361, 4.927, 7.833], [2.351, 7.676, 9.575], [6.313, 6.073, 1.997], [6.266, 4.416, 9.641], [1.286, 7.772, 3.536], [8.592, 7.139, 3.47], [3.716, 7.298, 1.952], [7.11, 8.841, 9.702], [9.766, 6.385, 8.94], [5.159, 6.836, 9.97], [6.139, 1.15, 10.093], [6.55, 3.436, 1.646], [8.771, 0.728, 10.162], [1.004, 4.804, 0.791], [6.96, 6.473, 8.045], [9.497, 3.336, 6.83], [0.378, 1.071, 4.753], [7.972, 6.647, 0.279], [0.262, 2.582, 9.521], [3.48, 4.433, 5.741], [4.326, 1.407, 1.752], [7.488, 1.109, 7.597], [5.255, 5.245, 4.059], [1.85, 6.325, 5.766], [9.161, 2.215, 2.183], [2.799, 1.784, 4.592], [7.029, 0.644, 2.328], [4.858, 2.151, 6.642], [2.915, 9.996, 2.769], [4.22, 9.506, 0.03], [3.685, 1.89, 9.392], [9.866, 8.979, 9.197], [3.933, 7.735, 4.697], [2.004, 2.416, 7.149], [5.192, 10.22, 4.259], [5.533, 2.417, 4.206], [5.979, 8.792, 1.858], [2.212, 9.45, 5.445], [2.837, 5.168, 3.118], [2.811, 10.265, 7.664], [3.965, 4.318, 8.397], [7.647, 9.392, 4.639]]}}, "run_times": ["melt and quench on the learned potential PET-MAD-S 1.6 (with VASP's single points, to correct its pressure), 6 runs (99 to 102 atoms): 3,243 to 6,287 s each on 4 vCPUs (AMD EPYC, Intel Xeon).", "r²SCAN+rVV10 relaxation in VASP, 6 runs (99 to 102 atoms): 286 to 529 s each on 16 vCPUs (AMD EPYC).", "r²SCAN response to a field in VASP, 4 runs (99 to 102 atoms): 831 to 1,233 s each on 16 vCPUs (AMD EPYC).", "r²SCAN+rVV10 force constants in VASP, 4 runs (99 to 102 atoms): 496 to 810 s each on 16 vCPUs (AMD EPYC).", "r²SCAN+rVV10 elastic constants in VASP, 6 runs (99 to 102 atoms): 523 to 1,472 s each on 16 vCPUs (AMD EPYC, Intel Xeon).", "HSE06 levels in VASP, 4 runs (99 to 102 atoms): 97 to 168 s each on 16 vCPUs (AMD EPYC, Intel Xeon).", "r²SCAN optical spectrum in VASP, 4 runs (99 to 102 atoms): 380 to 603 s each on 16 vCPUs (AMD EPYC)."]}